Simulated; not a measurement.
{"formula": "SrZnSn(PO4)2", "space_group": "P-1", "property": "orbital make-up of the electronic states", "method": {"name": "r²SCAN, with Löwdin's projections of the states", "program": "our DFT code", "known_error": "In our tests on 61 crystals, our DFT code and VASP agreed within 0.05 eV on a centre and 1 point on a share nine times in ten, but another choice of orbitals often changes a share by 10 to 60% of itself, and typically moves a centre by 0.1 eV, or by 0.3 for an early metal's d and 0.7 for a metal's p."}, "notes": ["Our DFT code projects the states on free atoms' orbitals, made orthogonal by Löwdin's method, and our own script averages over energy, so counts and shares are approximate.", "A shell's centre is the mean energy of the middle 80% of its filled states, over all its element's atoms, and its marks are the means around their 10% and 90% points. Its count includes its share of the bonds, so a formally empty shell has one too.", "What a shell has below the lowest energy that is counted, as in the 2s bands of N, O and F, is left out, so its count can be short.", "In our tests against measurement (in arXiv:1505.05245 and arXiv:2007.11150), r²SCAN put the d states of Zn and Cd 1.6 to 3.2 eV too high.", "Energies are from the valence-band top, and states are counted down to −12 eV, or −17 for Zn 3d and Sn 5s. A shell may have gaps between its marks, so its centre is a mean and needn't be a level. Weight in a distant band can pull a mark far out, and the centre too.", "The shares of the highest filled and the lowest empty state are means over any states that are degenerate with them. Those within 0.3 eV can differ, since a flatter band nearby can outweigh that state.", "The rest of the states lies in shells that aren't named, such as most elements' outer s, or in no orbital, as between the atoms. Most metals' empty p shells aren't projected on, so their neighbours' counts and shares take in part of that weight.", "The empty d shell of Sr is projected on for the shares, and not for the counts.", "The d shell of Sr is wide enough to take in part of the neighbours' states, so its weight in the filled states can be too high.", "These states are calculated without spin–orbit coupling, which would split Sn 5p.", "The remaining notes are on the crystal's structure and ground state.", "The gap in r²SCAN is typically 20 to 30% too narrow, by our tests."], "values": {"filled_shells": {"Zn 3d": {"electrons_per_atom": 9.9, "centre_eV": -5.1, "lower_mark_eV": -6.6, "upper_mark_eV": -3.2}, "Sn 5s": {"electrons_per_atom": 1.6, "centre_eV": -3.59, "lower_mark_eV": -8.4, "upper_mark_eV": -0.2}, "Sn 5p": {"electrons_per_atom": 1.2, "centre_eV": -3.31, "lower_mark_eV": -7.0, "upper_mark_eV": -0.3}, "P 3p": {"electrons_per_atom": 1.0, "centre_eV": -5.68, "lower_mark_eV": -7.3, "upper_mark_eV": -3.3}, "O 2p": {"electrons_per_atom": 5.1, "centre_eV": -3.52, "lower_mark_eV": -7.2, "upper_mark_eV": -1.3}}, "shares_within_0.3_eV_of_the_valence_band_top_percent": {"O 2p": 41, "Sn 5s": 37, "Sn 5p": 17, "Zn 3d": 1, "Sr 4d": 1, "the rest": 4}, "shares_within_0.3_eV_of_the_conduction_band_bottom_percent": {"Sn 5p": 58, "O 2p": 12, "Sr 4d": 2, "P 3p": 1, "Sn 5s": 1, "the rest": 27}, "shares_of_the_highest_filled_state_percent": {"O 2p": 42, "Sn 5s": 35, "Sn 5p": 17, "Sr 4d": 1, "Zn 3d": 1, "the rest": 3}, "shares_of_the_lowest_empty_state_percent": {"Sn 5p": 66, "O 2p": 12, "Sr 4d": 1, "the rest": 21}}, "structure": {"cell": {"a": 5.343, "b": 8.291, "c": 9.474, "alpha": 109.89, "beta": 106.34, "gamma": 93.36}, "sites": [["Sr", "2i", 0.1144, 0.2622, 0.5089], ["Zn", "2i", 0.399, 0.6959, 0.8895], ["Sn", "2i", 0.0083, 0.8383, 0.1144], ["P", "2i", 0.1807, 0.5184, 0.245], ["P", "2i", 0.4513, 0.9776, 0.7365], ["O", "2i", 0.0516, 0.6052, 0.9014], ["O", "2i", 0.1328, 0.7083, 0.2697], ["O", "2i", 0.1704, 0.4918, 0.3937], ["O", "2i", 0.2441, 0.0419, 0.6331], ["O", "2i", 0.3048, 0.8215, 0.7501], ["O", "2i", 0.3061, 0.0676, 0.3169], ["O", "2i", 0.4473, 0.4982, 0.2125], ["O", "2i", 0.4055, 0.8735, 0.0958]], "relaxed_in": "r²SCAN", "starting_structure": "a calculated one from the Alexandria database"}, "ground_state": {"method": "r²SCAN", "program": "our DFT code", "energy_above_hull_meV_per_atom": 38, "magnetic_order": "none"}, "run_times": {"this_property": ["Our DFT code, r²SCAN single point with density of states, 2 runs (26 atoms, 60 k-points, 616-point k-mesh for the density of states): 97 s to 1.7 min each on 16 vCPUs (AMD EPYC).", "Of these, the runs added for the analysis of the shells (methods run: r²SCAN) used 27 vCPU-minutes.", "Of these, the runs added for the analysis of the band edges (methods run: r²SCAN) used 26 vCPU-minutes.", "A calculation may also rest on runs that weren't added for it."]}}